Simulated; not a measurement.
{"formula": "GaSeI", "space_group": "Pca2_1", "property": "electric field gradients and quadrupole couplings", "method": {"name": "r²SCAN+rVV10", "program": "dft", "known_error": "In our tests on 74 crystals, 83 quadrupole couplings of various elements lay typically 10% from the measured ones, and within 25% four times in five, though small ones can be far off."}, "notes": ["The gradients are for atoms at rest. Vzz is the tensor's principal value of largest size. A coupling is the size of eQVzz/h, for the isotope's tabulated quadrupole moment Q (Stone, IAEA, INDC(NDS)-0833, 2021).", "Spin–orbit coupling is left out, which can move the gradients at and beside I. In our tests it moved some heavy elements' by next to nothing, and Bi's in Bi₂Se₃ by over half.", "The remaining notes are on the crystal's structure and ground state.", "The gap in r²SCAN+rVV10 is typically 20 to 30% too narrow, by our tests.", "With spin–orbit coupling a gap in r²SCAN+rVV10 is usually too narrow, so it needn't be nearer the real one than the gap without."], "values": {"sites": {"Ga": {"Vzz_1e21_V_per_m2": -3.45, "asymmetry": 0.13, "isotope": "69Ga", "quadrupole_coupling_size_MHz": 14.2, "highest_NQR_line_MHz": 7.14}, "Se": {"Vzz_1e21_V_per_m2": -17.8, "asymmetry": 0.17}, "I": {"Vzz_1e21_V_per_m2": 67.7, "asymmetry": 0.04, "Vzz_axis": "towards a neighbouring Ga", "isotope": "127I", "quadrupole_coupling_size_MHz": 1127, "highest_NQR_line_MHz": 338}}}, "structure": {"cell": {"a": 6.697, "b": 8.971, "c": 6.379}, "sites": [["Ga", "4a", 0.0895, 0.1119, 0], ["Se", "4a", 0.0621, 0.1196, 0.3848], ["I", "4a", 0.0455, 0.644, 0.375]], "relaxed_in": "r²SCAN+rVV10", "starting_structure": "a calculated one, made by putting other elements into a structure from the Materials Project or the Crystallography Open Database and relaxing it with the learned potential PET-OMat"}, "ground_state": {"method": "r²SCAN+rVV10", "program": "dft", "energy_above_hull_meV_per_atom": 0, "magnetic_order": "none"}, "notes_on_the_results": {"notes": ["Among the atoms of I, Vzz lies along 4 different directions.", "By Löwdin's projections, I's p orbital along the axis of Vzz holds 1.41 electrons, and the two across it 1.89 each on average. These counts move charge from anions to cations, so they compare only between sites with like neighbours, and to about 0.03 electron. In our tests such counts followed large changes of a gradient, but not always those of about 10%."]}, "run_times": {"this_property": ["r²SCAN+rVV10 single point with electric field gradients (12 atoms, 96 k-points): 54 s on 4 vCPUs (Intel Xeon).", "r²SCAN+rVV10 single point (12 atoms, 96 k-points): 31 s on 4 vCPUs (AMD EPYC).", "Together these used 5.7 vCPU-minutes."]}}